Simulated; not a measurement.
{"formula": "Rb8Au2HgO", "space_group": "P-1", "property": "Bader charges", "method": {"name": "r²SCAN, with Bader's analysis of the density", "program": "our DFT code", "known_error": "In our tests on over 100 crystals, our DFT code's and VASP's mean charges of an element differed by 0.01 e in the median, and by about 0.3 e at most, in perchlorates, where our DFT code's match a calculation with all the electrons."}, "notes": ["Sites are numbered by element in the order of the structure's list, and are given only where an element's atoms differ by 0.05 e or more.", "A Bader charge is not an oxidation state: in a salt it's usually smaller, and in an alloy it also counts how the atoms share the space.", "Our own script averages the atoms' charges, and gives any maximum of the density on a bond between two like atoms of a non-metal or metalloid to those atoms.", "Electrons between the atoms, as in an electride, count as an atom's unless the density has a maximum there.", "The values leave out spin–orbit coupling."], "structure": {"cell": {"a": 7.741, "b": 8.25, "c": 8.995, "alpha": 90.49, "beta": 100.82, "gamma": 94.82}, "sites": [["Rb", "2i", 0.1722, 0.7393, 0.4244], ["Rb", "2i", 0.2119, 0.2074, 0.3437], ["Rb", "2i", 0.2847, 0.6096, 0.9767], ["Rb", "2i", 0.2698, 0.0884, 0.7376], ["Au", "2i", 0.4527, 0.4717, 0.644], ["Hg", "1a", 0, 0, 0], ["O", "1b", 0, 0, 0.5]], "relaxed_in": "r²SCAN", "starting_structure": "a calculated one from the Alexandria database"}, "values": {"mean_charges_e": {"Rb": 0.6, "Au": -1.07, "Hg": -1.16, "O": -1.5}, "charges_of_unlike_sites_e": {"Rb1": 0.65, "Rb2": 0.65, "Rb3": 0.53, "Rb4": 0.59}, "mean_basin_volumes_Å3": {"Rb": 42.1, "Au": 56.9, "Hg": 86.8, "O": 22.7}, "electrons_outside_the_atoms_per_formula_unit": 0.02}, "ground_state": {"method": "r²SCAN", "program": "our DFT code", "energy_above_hull_meV_per_atom": 58, "magnetic_order": "none"}, "notes_on_the_results": {"notes": ["The density has maxima away from the nuclei, whose 0.02 electrons per formula unit belong to no atom."]}, "run_times": {"this_property": ["Our DFT code, r²SCAN single point with Bader charges (12 atoms, 160 k-points): 55 s on 16 vCPUs (Intel Xeon)."]}}